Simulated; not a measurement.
{"formula": "CaInSb", "space_group": "I4/mmm", "property": "relaxed structure and formation energy", "method": {"name": "r²SCAN+rVV10", "program": "dft"}, "notes": ["A learned potential took the relaxation's first steps, and DFT finished it. No distortion of lower symmetry was looked for, except any that an order of spins or orbitals brings, so the crystal may be unstable against one.", "The values with spin–orbit coupling rest on a further run, with no atom moved. All the others leave it out.", "The hull is built from a list of measured and predicted phases of these elements, in the same method. Most of those were relaxed by a learned potential and then loosely by DFT, which in a few left the potential's cell as it was.", "The states at the Fermi level are averaged over about 0.1 eV.", "The formation energy is relative to fcc Ca, fcc In and rhombohedral Sb."], "structure": {"cell": {"a": 4.537, "c": 16.533}, "sites": [["Ca", "4e", 0, 0, 0.1618], ["In", "4c", 0, 0.5, 0], ["Sb", "4e", 0, 0, 0.3539]], "relaxed_in": "r²SCAN+rVV10", "before_relaxation": {"source": "a calculated one from the Alexandria database", "space_group": "I4/mmm", "cell": {"a": 4.573, "c": 16.859}, "sites": [["Ca", "4e", 0, 0, 0.1635], ["In", "4c", 0, 0.5, 0], ["Sb", "4e", 0, 0, 0.3532]]}}, "values": {"formation_energy_eV_per_atom": -0.678, "energy_above_hull_meV_per_atom": 112, "cohesive_energy_eV_per_atom": 3.23, "band_gap_eV": 0.0, "states_at_fermi_level_per_eV_per_atom": 0.63, "unenhanced_sommerfeld_coefficient_mJ_per_K2_per_mol_of_atoms": 1.48, "density_g_per_cm3": 5.4, "volume_Å3_per_atom": 28.36, "magnetic_order": "none", "formation_energy_with_spin_orbit_eV_per_atom": -0.68, "band_gap_with_spin_orbit_eV": 0.0, "states_at_fermi_level_with_spin_orbit_per_eV_per_atom": 0.65, "dimensions_of_bonding": 3, "is_polar": false, "nearest_neighbours_Å": {"Ca–Sb": 3.18, "In–In": 3.21}, "neighbours": {"Ca": "5 Sb (1 at 3.18 and 4 at 3.22 Å) and 4 In at 3.51 Å", "In": "4 In at 3.21 Å, 4 Sb at 3.31 Å and 4 Ca at 3.51 Å [cuboctahedron]", "Sb": "5 Ca (1 at 3.18 and 4 at 3.22 Å) and 4 In at 3.31 Å"}, "lowest_mixture_of_other_formulas": [{"formula": "Ca3InSb3", "space_group": "Pnma", "share_of_atoms": 0.778, "formation_energy_eV_per_atom": -1.002, "structure_is_by_analogy": true}, {"formula": "In", "share_of_atoms": 0.222}], "energy_above_that_mixture_meV_per_atom": 101}, "notes_on_the_results": {"notes": ["The crystal lies 112 meV per atom above another structure of this formula, one from Alexandria in space group Cmcm. That structure has a formation energy of −0.790 eV per atom and 30.7 Å³ per atom, and is listed with 6 atoms in its primitive cell. On its own mesh of k-points, that structure's gap is zero in r²SCAN+rVV10.", "No lower state came from starting with parallel or opposed spins."], "on_the_method": {"known_error": "On compounds with a large volume per atom in our tests, it missed measured formation enthalpies by 0.06 eV per atom and volumes by 1.7% on average. Its competing phases and elements may have used any of our builds. Put on one zero, their energies agreed within 0.13 meV per atom in nine of ten, but about one magnetic run in fifty ended in another state."}}, "run_times": {"relaxation_and_ground_state": ["The learned potential PET-MAD, first guess at the structure, which DFT may not use (6 atoms): 14 s on 4 vCPUs (AMD EPYC).", "r²SCAN+rVV10 single point, 7 runs (6 atoms): from 5 s (243 k-points, light settings) to 14 s (75 k-points, spin-polarised) on 4 vCPUs (Intel Xeon), summing to 71 s.", "r²SCAN+rVV10 single point, 4 runs (12 atoms, 128 k-points, spin-polarised, light settings): 6 to 8 s each on 16 vCPUs, summing to 30 s.", "r²SCAN+rVV10 relaxation (6 atoms, 243 k-points, 5 steps): 10 s on 4 vCPUs (Intel Xeon).", "r²SCAN+rVV10 single point with band energies (6 atoms, 243 k-points, bands at 128 k-points): 7 s on 16 vCPUs (Intel Xeon).", "r²SCAN+rVV10 single point with density of states (6 atoms, 147 k-points, 1,176-point k-mesh for the density of states): 13 s on 4 vCPUs (Intel Xeon).", "r²SCAN+rVV10+SOC single point with density of states (6 atoms, 147 k-points, 1,176-point k-mesh for the density of states): 13 s on 16 vCPUs (Intel Xeon).", "Together these used 21 vCPU-minutes."]}}